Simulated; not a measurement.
{"formula": "Sr2CoPdO6", "space_group": "P-1", "property": "band gap and magnetic moments under pressure", "method": {"name": "r²SCAN+U (U = 2.3 eV on Co), from cells of slightly less and more volume with the shape and atoms relaxed, at 0 K", "program": "dft", "known_error": "In our tests of r²SCAN on nine mostly stiff crystals without moments, the gap's dE/d ln V was on average 1.0 eV from the measured one and its dE/dP 7 meV per GPa, though a soft crystal's error per GPa can be many times that, and those tests say nothing of a magnet's slopes."}, "notes": ["The remaining notes are on the crystal's structure and ground state.", "In our tests on oxides, the gap in r²SCAN with a U missed measured ones by 0.5 eV on average, and was about as often too wide as too narrow.", "r²SCAN+U can choose the wrong magnetic order, or give one to a crystal that really has none.", "With a U, an order of the d orbitals can distort a crystal far more than it really does."], "structure": {"cell": {"a": 5.487, "b": 5.543, "c": 9.724, "alpha": 77.01, "beta": 74.43, "gamma": 60.74}, "sites": [["Sr", "2i", 0.1356, 0.1163, 0.6204], ["Sr", "2i", 0.2642, 0.3095, 0.1443], ["Co", "1a", 0, 0, 0], ["Co", "1h", 0.5, 0.5, 0.5], ["Pd", "2i", 0.429, 0.3733, 0.7729], ["O", "2i", 0.1554, 0.5835, 0.6394], ["O", "2i", 0.2156, 0.6227, 0.923], ["O", "2i", 0.2211, 0.8669, 0.1413], ["O", "2i", 0.268, 0.1105, 0.8598], ["O", "2i", 0.367, 0.8511, 0.3999], ["O", "2i", 0.3883, 0.4021, 0.3629]], "relaxed_in": "r²SCAN+U (U = 2.3 eV on Co)", "starting_structure": "a calculated one from the Alexandria database"}, "values": {"gap_slope_with_pressure_meV_per_GPa": 9.5, "gap_slope_with_log_volume_eV": -1.11, "least_direct_gap_slope_with_log_volume_eV": -1.89, "log_moment_slope_with_log_volume": 0.55, "hydrostatic_bulk_modulus_GPa": 116}, "ground_state": {"method": "r²SCAN+U", "program": "dft", "energy_above_hull_meV_per_atom": 25, "band_gap_eV": 0.22, "magnetic_order": "antiferromagnetic"}, "notes_on_the_results": {"notes": ["With 1% less and more volume (steps of 0.01 in ln V), and the shape and atoms relaxed, in the same magnetic order, the pressure changes by +1.20 and −1.13 GPa, which is a bulk modulus of 116 GPa. Each 1% of volume changes a by 0.32%, b by 0.45% and c by 0.19%, and the angles too.", "The r²SCAN+U gap changes by +12 meV when squeezed and by −10 meV when stretched, so dE/d ln V is −1.11 eV and dE/dP is 9.5 meV per GPa.", "The least direct gap changes by +19 meV when squeezed and by −19 meV when stretched, so its dE/d ln V is −1.89 eV and its dE/dP is 16.2 meV per GPa.", "The integral of the spin density's size, which is 0.25 μB per atom, changes by −0.56% when squeezed and by +0.54% when stretched, so d ln m/d ln V is 0.55.", "The remaining notes are on the crystal's structure and ground state.", "The crystal's relaxation began in space group R-3m with 20 atoms in the primitive cell, and didn't keep that symmetry."]}, "run_times": {"this_property": ["r²SCAN+U relaxation in a fixed cell, 9 runs (40 atoms, 84 k-points, spin-polarised): from 79 s (2 steps) to 3.6 min (7 steps) on 16 vCPUs (AMD EPYC), summing to 24 min.", "r²SCAN+U single point with band energies, 3 runs (40 atoms, 84 k-points, bands at 171 k-points, spin-polarised): 2.4 to 3.5 min each on 16 vCPUs (AMD EPYC), summing to 8.4 min.", "Together these used 8.7 vCPU-hours."]}}